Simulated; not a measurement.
{"formula": "C32H28N2O6S2", "space_group": "P-1", "property": "relaxed structure and formation energy", "method": {"name": "r²SCAN+rVV10", "program": "dft", "known_error": "On molecular and organic crystals with hydrogen in our tests, none with a Hubbard U, it put 14 formation energies 0.1 eV per atom below their measured enthalpies, and made volumes 5% too small, on average. Its competing phases and elements may have used any of our builds. Put on one zero, their energies agreed within 0.13 meV per atom in nine of ten, but about one magnetic run in fifty ended in another state."}, "notes": ["The hull is built from a list of measured and predicted phases of these elements, in the same method. Most of those were relaxed by a learned potential and then loosely by DFT, which in a few left the potential's cell as it was.", "The formation energy leaves out zero-point energy, which matters with so much hydrogen.", "The cohesive energy is relative to free atoms, and not to free molecules.", "An organic compound can lie far above the hull and still keep, since its bonds change only over high barriers.", "The groups are judged by their atoms' distances, and leave out bonds to metals.", "A label such as C1 counts that element's sites, in the structure's order.", "The formation energy is relative to graphite, H₂ molecules, O₂ molecules, N₂ molecules and orthorhombic S₈.", "Our list of phases has no other structure of this formula, so none was compared.", "In a crystal of molecules, the gap in r²SCAN+rVV10 was typically 35 to 45% narrower than by G₀W₀ in our tests."], "values": {"formation_energy_eV_per_atom": -0.165, "energy_above_hull_meV_per_atom": 206, "cohesive_energy_eV_per_atom": 5.09, "band_gap_eV": 2.43, "gap_is_direct": false, "least_direct_gap_eV": 2.45, "density_g_per_cm3": 1.51, "volume_Å3_per_atom": 9.46, "magnetic_order": "none", "covalent_groups_of_non_metals_per_formula_unit": {"C32H28N2O6S2": 1}, "dimensions_of_bonding": 0, "is_polar": false, "nearest_neighbours_Å": {"C–H": 1.08, "C–O": 1.21, "C–C": 1.37, "C–N": 1.37, "C–S": 1.71}, "neighbours": {"C1": "2 C at 1.37 and 1.40 Å and 1 N at 1.39 Å", "C2": "4 C at 1.50 to 1.57 Å", "C3 and C9": "2 C at 1.37 to 1.50 Å (110 to 129° apart) and 1 S at 1.71 to 1.74 Å", "C4": "2 O at 1.21 and 1.33 Å (125° apart) and 1 C at 1.53 Å", "C5, C11, C12, C14, C15 and C16": "1 H at 1.08 to 1.09 Å and 2 C at 1.38 to 1.40 Å (C–C–C 111 to 121°)", "C6": "1 O at 1.21 Å, 1 N at 1.37 Å (O–C–N 126°) and 1 C at 1.57 Å", "C7": "3 H at 1.09 Å and 1 C at 1.51 Å", "C8": "3 H at 1.09 Å and 1 N at 1.44 Å", "C10": "2 H at 1.09 Å (108° apart), 1 O at 1.46 Å and 1 C at 1.51 Å (O–C–C 110°)", "C13": "3 C (2 at 1.40 and 1 at 1.46 Å)", "H1, H2, H3, H4, H5, H6, H7, H8, H9, H10, H11, H12, H13 and H14": "1 C at 1.08 to 1.09 Å", "O1 and O3": "1 C at 1.21 Å", "O2": "2 C at 1.33 and 1.46 Å (116° apart)", "N": "3 C (1 at 1.37, 1 at 1.39 and 1 at 1.44 Å)", "S": "2 C at 1.71 and 1.74 Å (92° apart)"}, "lowest_mixture_of_other_formulas": [{"formula": "C", "share_of_atoms": 0.429}, {"formula": "H2O", "space_group": "R-3", "share_of_atoms": 0.257, "formation_energy_eV_per_atom": -1.067, "structure_is_from": "the Materials Project"}, {"formula": "CH4", "space_group": "I-43m", "share_of_atoms": 0.143, "formation_energy_eV_per_atom": -0.258, "structure_is_from": "the Materials Project"}, {"formula": "(NH4)2S", "space_group": "Fm-3m", "share_of_atoms": 0.118, "formation_energy_eV_per_atom": -0.377, "structure_is_from": "OQMD"}, {"formula": "(NH4)2S5", "space_group": "P2_1/c", "share_of_atoms": 0.054, "formation_energy_eV_per_atom": -0.3, "structure_is_from": "the Materials Project"}], "energy_above_that_mixture_meV_per_atom": 206}, "structure": {"cell": {"a": 7.994, "b": 8.868, "c": 10.65, "alpha": 109.6, "beta": 100.31, "gamma": 103.8}, "sites": [["C", "2i", 0.0284, 0.4179, 0.2454], ["C", "2i", 0.0366, 0.4926, 0.9366], ["C", "2i", 0.0938, 0.5385, 0.1968], ["C", "2i", 0.1191, 0.3501, 0.9048], ["C", "2i", 0.1255, 0.4473, 0.3797], ["C", "2i", 0.1779, 0.6637, 0.9607], ["C", "2i", 0.1861, 0.1105, 0.6482], ["C", "2i", 0.2162, 0.8608, 0.8408], ["C", "2i", 0.2668, 0.5977, 0.4352], ["C", "2i", 0.3137, 0.2381, 0.7862], ["C", "2i", 0.3207, 0.1895, 0.1806], ["C", "2i", 0.3206, 0.1085, 0.272], ["C", "2i", 0.4073, 0.67, 0.5666], ["C", "2i", 0.4083, 0.5905, 0.6605], ["C", "2i", 0.4574, 0.3393, 0.2145], ["C", "2i", 0.4547, 0.1778, 0.3966], ["H", "2i", 0.0562, 0.052, 0.6594], ["H", "2i", 0.0969, 0.3629, 0.4322], ["H", "2i", 0.1273, 0.938, 0.8481], ["H", "2i", 0.1652, 0.1699, 0.5745], ["H", "2i", 0.2146, 0.1373, 0.0841], ["H", "2i", 0.2165, -0.0101, 0.2446], ["H", "2i", 0.2428, 0.0108, 0.6041], ["H", "2i", 0.2523, 0.8368, 0.7436], ["H", "2i", 0.3025, 0.4742, 0.6363], ["H", "2i", 0.338, 0.9274, 0.9273], ["H", "2i", 0.3364, 0.1839, 0.863], ["H", "2i", 0.4431, 0.2982, 0.7763], ["H", "2i", 0.4601, 0.402, 0.1429], ["H", "2i", 0.452, 0.1128, 0.4667], ["O", "2i", 0.0664, 0.2241, 0.9265], ["O", "2i", 0.2457, 0.3776, 0.842], ["O", "2i", 0.3088, 0.7442, 0.0606], ["N", "2i", 0.1295, 0.7032, 0.8489], ["S", "2i", 0.2734, 0.6986, 0.3206]], "relaxed_in": "r²SCAN+rVV10", "before_relaxation": {"source": "a measured one from the Crystallography Open Database", "space_group": "P-1", "cell": {"a": 8.187, "b": 9.357, "c": 10.88, "alpha": 109.46, "beta": 100.41, "gamma": 106.86}, "sites": [["C", "2i", 0.023, 0.4271, 0.2418], ["C", "2i", 0.0378, 0.4929, 0.939], ["C", "2i", 0.0916, 0.5421, 0.1955], ["C", "2i", 0.1182, 0.3607, 0.9143], ["C", "2i", 0.1212, 0.46, 0.3752], ["C", "2i", 0.1807, 0.6606, 0.9635], ["C", "2i", 0.1985, 0.1335, 0.6703], ["C", "2i", 0.2284, 0.8484, 0.8458], ["C", "2i", 0.2652, 0.6039, 0.4298], ["C", "2i", 0.311, 0.2603, 0.8066], ["C", "2i", 0.3154, 0.1889, 0.1925], ["C", "2i", 0.3204, 0.1046, 0.2737], ["C", "2i", 0.4093, 0.6774, 0.5617], ["C", "2i", 0.4152, 0.5924, 0.6454], ["C", "2i", 0.4469, 0.3373, 0.2317], ["C", "2i", 0.4571, 0.1709, 0.3954], ["H", "2i", 0.083, 0.072, 0.677], ["H", "2i", 0.094, 0.394, 0.419], ["H", "2i", 0.152, 0.905, 0.85], ["H", "2i", 0.2, 0.184, 0.606], ["H", "2i", 0.22, 0.138, 0.108], ["H", "2i", 0.24, 0.005, 0.238], ["H", "2i", 0.243, 0.048, 0.633], ["H", "2i", 0.26, 0.833, 0.768], ["H", "2i", 0.311, 0.481, 0.62], ["H", "2i", 0.314, 0.913, 0.925], ["H", "2i", 0.328, 0.236, 0.883], ["H", "2i", 0.428, 0.318, 0.81], ["H", "2i", 0.454, 0.391, 0.177], ["H", "2i", 0.456, 0.11, 0.45], ["O", "2i", 0.0705, 0.2456, 0.9422], ["O", "2i", 0.2402, 0.3871, 0.8511], ["O", "2i", 0.3093, 0.7446, 0.0645], ["N", "2i", 0.137, 0.6942, 0.8521], ["S", "2i", 0.279, 0.699, 0.3172]]}}, "measured": ["Measured at an unlisted temperature: a = 8.187 Å, b = 9.357 Å, c = 10.880 Å, α = 109.46°, β = 100.41° and γ = 106.86° (Lee et al., Organic Letters, 2002; COD 1507433). The relaxed volume is 7.4% smaller. In the measured cell, the relaxed fractional coordinates put every atom but H within 0.26 Å of its measured place, and every H within 0.50 Å. A measured place of H is often rough, above all where it was found with X-rays, which hardly see H and put it too near the atom that it is bonded to."], "notes_on_the_results": {"notes": ["DFT reaches this structure both by itself and after a learned potential has taken the relaxation's first steps. No distortion of lower symmetry was looked for, except any that an order of spins or orbitals brings, so the crystal may be unstable against one.", "Its volume ends 7% smaller than in the measured structure from which it began. The calculation leaves out thermal and zero-point expansion.", "The strongest bonds, judged by their lengths, form separate C₃₂H₂₈O₆N₂S₂ groups, and the shortest contact between those is H–O at 2.32 Å. Between atoms other than H it is C–O at 3.10 Å.", "No moments survive from a start with parallel spins.", "The band gap is indirect, from the zone-boundary point k = (0.5, −0.5, 0.5) to the zone-boundary point k = (0.5, 0, −0.5). The least direct gap lies at a point near k = (−0.42, 0.37, 0.46). Here k is in the reciprocal axes of the conventional cell."]}, "run_times": {"relaxation_and_ground_state": ["The learned potential PET-MAD, first guess at the structure, which DFT may not use (70 atoms): 77 s on 4 vCPUs (AMD EPYC).", "r²SCAN+rVV10 single point, 2 runs (70 atoms, spin-polarised): 24 s (12 k-points) and 32 s (18 k-points) on 16 vCPUs (Intel Xeon).", "r²SCAN+rVV10 relaxation, 5 runs (70 atoms): from 30 s (18 k-points, 2 steps) to 74 s (12 k-points, 15 steps) on 16 vCPUs (Intel Xeon), summing to 3.6 min.", "r²SCAN+rVV10 single point with band energies, 3 runs (70 atoms, 18 k-points): from 22 s (bands at 15 k-points) to 59 s (bands at 78 k-points) on 16 vCPUs (Intel Xeon), summing to 2.0 min.", "Together these used 1.8 vCPU-hours."]}}